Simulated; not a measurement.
{"formula": "RbH2BrF8", "space_group": "C2/m", "property": "orbital make-up of the electronic states", "method": {"name": "r²SCAN, with Löwdin's projections of the states", "program": "our DFT code", "known_error": "In our tests on 61 crystals, our DFT code and VASP agreed within 0.05 eV on a centre and 1 point on a share nine times in ten, but another choice of orbitals often changes a share by 10 to 60% of itself, and typically moves a centre by 0.1 eV, or by 0.3 for an early metal's d and 0.7 for a metal's p."}, "notes": ["Our DFT code projects the states on free atoms' orbitals, made orthogonal by Löwdin's method, and our own script averages over energy, so counts and shares are approximate.", "A shell's centre is the mean energy of the middle 80% of its filled states, over all its element's atoms, and its marks are the means around their 10% and 90% points. Its count includes its share of the bonds, so a formally empty shell has one too.", "What a shell has below the lowest energy that is counted, as in the 2s bands of N, O and F, is left out, so its count can be short.", "Energies are from the valence-band top, and states are counted down to −12 eV, or −17 for Rb 4p. A shell may have gaps between its marks, so its centre is a mean and needn't be a level. Weight in a distant band can pull a mark far out, and the centre too.", "The shares of the highest filled and the lowest empty state are means over any states that are degenerate with them. Those within 0.3 eV can differ, since a flatter band nearby can outweigh that state.", "The rest of the states lies in shells that aren't named, such as most elements' outer s, or in no orbital, as between the atoms. Most metals' empty p shells aren't projected on, so their neighbours' counts and shares take in part of that weight.", "These states are calculated without spin–orbit coupling, which would split Br 4p and Rb 4p.", "The remaining notes are on the crystal's structure and ground state.", "The gap of a halide in r²SCAN is typically 25 to 35% too narrow, by our tests."], "values": {"filled_shells": {"Rb 4p": {"electrons_per_atom": 6.0, "centre_eV": -7.57, "lower_mark_eV": -7.6, "upper_mark_eV": -7.3}, "H 1s": {"electrons_per_atom": 0.2, "centre_eV": -6.12, "lower_mark_eV": -6.9, "upper_mark_eV": -5.9}, "Br 4p": {"electrons_per_atom": 2.2, "centre_eV": -7.13, "lower_mark_eV": -7.4, "upper_mark_eV": -6.8}, "F 2p": {"electrons_per_atom": 5.5, "centre_eV": -2.84, "lower_mark_eV": -6.1, "upper_mark_eV": -1.7}}, "shares_within_0.3_eV_of_the_valence_band_top_percent": {"F 2p": 82, "the rest": 18}, "shares_within_0.3_eV_of_the_conduction_band_bottom_percent": {"Br 4p": 52, "F 2p": 43, "the rest": 5}, "shares_of_the_highest_filled_state_percent": {"F 2p": 82, "the rest": 18}, "shares_of_the_lowest_empty_state_percent": {"Br 4p": 52, "F 2p": 42, "H 1s": 1, "the rest": 5}}, "structure": {"cell": {"a": 8.747, "b": 5.475, "c": 7.897, "beta": 102.25}, "sites": [["Rb", "2a", 0, 0, 0], ["H", "4i", 0.2985, 0, 0.763], ["Br", "2c", 0, 0, 0.5], ["F", "4i", 0.2219, 0, 0.5534], ["F", "4i", 0.3182, 0, 0.8859], ["F", "8j", 0.0029, 0.2367, 0.6718]], "relaxed_in": "r²SCAN", "starting_structure": "a calculated one from the Alexandria database"}, "ground_state": {"method": "r²SCAN", "program": "our DFT code", "energy_above_hull_meV_per_atom": 39, "magnetic_order": "none"}, "notes_on_the_results": {"notes": ["The highest energy at which Rb 4p holds most of the states is −7.47 eV, with no empty range between that and the next filled states."]}, "run_times": {"this_property": ["Our DFT code, r²SCAN single point with density of states (12 atoms, 144 k-points, 1,008-point k-mesh for the density of states): 27 s on 16 vCPUs (Intel Xeon)."]}}